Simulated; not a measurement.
{"formula": "Rb2NaYF6", "space_group": "Fm-3m", "property": "relaxed structure and formation energy", "method": {"name": "r²SCAN", "program": "dft", "known_error": "On oxides and halides in our tests, it missed measured formation enthalpies by 0.07 eV per atom and volumes by 1% on average. Its competing phases and elements may have used any of our builds. Put on one zero, their energies agreed within 0.13 meV per atom in nine of ten, but about one magnetic run in fifty ended in another state."}, "notes": ["The hull is built from a list of measured and predicted phases of these elements, in the same method. Most of those were relaxed by a learned potential and then loosely by DFT, which in a few left the potential's cell as it was.", "In our tests the cohesive energies of 22 transition metals missed by 0.4 eV per atom on average, and a compound carries its elements' errors in proportion.", "The formation energy is relative to bcc Rb, bcc Na, hcp Y (ferromagnetic in r²SCAN, unlike the real metal; the moments lower that metal by about 40 meV per Y atom) and F₂ molecules.", "The gap of a halide in r²SCAN is typically 25 to 35% too narrow, by our tests."], "caution": "Some of these results are doubtful; see the notes after them.", "values": {"formation_energy_eV_per_atom": -3.584, "energy_above_hull_meV_per_atom": 3, "cohesive_energy_eV_per_atom": 4.78, "band_gap_eV": 7.6, "gap_is_direct": true, "least_direct_gap_eV": 7.6, "density_g_per_cm3": 3.83, "volume_Å3_per_atom": 17.21, "magnetic_order": "none", "dimensions_of_bonding": 3, "is_polar": false, "nearest_neighbours_Å": {"Y–F": 2.16, "Na–F": 2.25, "Rb–F": 3.12}, "neighbours": {"Rb": "12 F at 3.12 Å [RbF₁₂ cuboctahedron]", "Na": "6 F at 2.25 Å [NaF₆ octahedron]", "Y": "6 F at 2.16 Å [YF₆ octahedron]", "F": "1 Y at 2.16 Å, 1 Na at 2.25 Å and 4 Rb at 3.12 Å"}, "shortest_distances_of_other_pairs_Å": {"Rb–Na": 3.82, "Rb–Y": 3.82}, "lowest_mixture_of_other_formulas": [{"formula": "Rb2YF5", "space_group": "Pnma", "share_of_atoms": 0.8, "formation_energy_eV_per_atom": -3.746, "structure_is_by_analogy": true}, {"formula": "NaF", "space_group": "Fm-3m", "share_of_atoms": 0.2, "formation_energy_eV_per_atom": -2.951, "structure_is_from": "the Materials Project"}], "energy_above_that_mixture_meV_per_atom": 3}, "measured": ["Measured at an unlisted temperature: a = 8.895 Å (Revue de Chimie Minerale 7, 593, 1970; COD 1539466). The relaxed volume is 2.2% smaller. In the measured cell, the relaxed fractional coordinates put every atom within 0.01 Å of its measured place.", "Measured: volume 17.59 Å³/atom (diffraction)."], "structure": {"cell": {"a": 8.829}, "sites": [["Rb", "8c", 0.25, 0.25, 0.25], ["Na", "4a", 0, 0, 0], ["Y", "4b", 0.5, 0.5, 0.5], ["F", "24e", 0.2554, 0, 0]], "relaxed_in": "r²SCAN", "before_relaxation": {"source": "a measured one from the Crystallography Open Database", "space_group": "Fm-3m", "cell": {"a": 8.895}, "sites": [["Rb", "8c", 0.25, 0.25, 0.25], ["Na", "4a", 0, 0, 0], ["Y", "4b", 0.5, 0.5, 0.5], ["F", "24e", 0.256, 0, 0]]}}, "notes_on_the_results": {"notes": ["A learned potential took the relaxation's first steps, and DFT finished it. Its relaxation looked for no distortion of lower symmetry, except any that an order of spins or orbitals brings. A separate calculation of its harmonic phonons, in the same method, gave an imaginary mode. That may mean that the crystal would distort at 0 K. These values are for the structure as given.", "Through its 6 F, Na shares corners with 6 Y. Through its 6 F, Y shares corners with 6 Na. That count leaves out Rb.", "Another structure of this formula, one built by analogy with a form of Rb₂NaHoF₆, in space group I4/m, lies 1 meV per atom below the crystal, which counts as a tie, and has nearly the same volume.", "The relaxed crystal is itself among the listed phases, one from the Materials Project, and the Materials Project or the COD lists a sample in its space group.", "No moments survive from a start with parallel spins.", "The band gap is direct, at Γ."]}, "run_times": {"relaxation_and_ground_state": ["r²SCAN single point, 2 runs (10 atoms): 4 s (6×6×6 k-mesh) and 12 s (4×4×4 k-mesh, spin-polarised) on 4 vCPUs (AMD EPYC).", "r²SCAN relaxation (10 atoms, 4×4×4 k-mesh, 5 steps): 6 s on 4 vCPUs (Intel Xeon 6975P-C).", "r²SCAN single point with band energies, 2 runs (10 atoms, 4×4×4 k-mesh): 4 s (bands at 2 k-points) and 17 s (bands at 32 k-points) on 4 vCPUs.", "Together these used 2.9 vCPU-minutes."]}}